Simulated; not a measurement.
{"formula": "Cu2RhGa", "space_group": "F-43m", "property": "orbital make-up of the electronic states", "method": {"name": "r²SCAN, with Löwdin's projections of the states", "program": "our DFT code", "known_error": "In our tests on 61 crystals, our DFT code and VASP agreed within 0.05 eV on a centre and 1 point on a share nine times in ten, but another choice of orbitals often changes a share by 10 to 60% of itself, and typically moves a centre by 0.1 eV, or by 0.3 for an early metal's d and 0.7 for a metal's p."}, "notes": ["Our DFT code projects the states on free atoms' orbitals, made orthogonal by Löwdin's method, and our own script averages over energy, so counts and shares are approximate.", "A shell's centre is the mean energy of the middle 80% of its filled states, over all its element's atoms, and its marks are the means around their 10% and 90% points. Its count includes its share of the bonds, so a formally empty shell has one too.", "Energies are from the Fermi level, and states are counted down to −12 eV, or −17 for Ga 4s and Ga 4p. A shell may have gaps between its marks, so its centre is a mean and needn't be a level. Weight in a distant band can pull a mark far out, and the centre too.", "Densities of states are of both spins, and are converged to about 5%, except beside narrow peaks and in dips. Those at the Fermi level are averaged over about 0.1 eV, so beside a steep edge they take in its tail.", "The rest of the states lies in shells that aren't named, such as most elements' outer s, or in no orbital, as between the atoms. Most metals' empty p shells aren't projected on, so their neighbours' counts and shares take in part of that weight."], "values": {"filled_shells": {"Cu 3d": {"electrons_per_atom": 9.7, "centre_eV": -3.21, "lower_mark_eV": -4.6, "upper_mark_eV": -1.8}, "Rh 4d": {"electrons_per_atom": 8.5, "centre_eV": -2.75, "lower_mark_eV": -5.2, "upper_mark_eV": -1.0}, "Ga 4s": {"electrons_per_atom": 1.2, "centre_eV": -7.62, "lower_mark_eV": -9.5, "upper_mark_eV": -2.8}, "Ga 4p": {"electrons_per_atom": 2.5, "centre_eV": -4.18, "lower_mark_eV": -6.8, "upper_mark_eV": -0.9}}, "states_at_the_fermi_level_per_eV_per_atom": 0.44, "mean_states_per_eV_per_atom_in_ranges_from_the_fermi_level": {"−1.5 to 0 eV": 0.81, "−0.3 to 0 eV": 0.41, "0 to 0.3 eV": 0.42, "0 to 1.5 eV": 0.33}, "shares_at_the_fermi_level_percent": {"Rh 4d": 43, "Ga 4p": 24, "Cu 3d": 16, "Ga 4s": 3, "the rest": 15}, "states_at_the_fermi_level_per_eV_per_atom_of_its_element": {"Cu 3d": 0.14, "Rh 4d": 0.76, "Ga 4s": 0.051, "Ga 4p": 0.42}}, "structure": {"cell": {"a": 5.875}, "sites": [["Cu", "4a", 0, 0, 0], ["Cu", "4c", 0.25, 0.25, 0.25], ["Rh", "4b", 0.5, 0.5, 0.5], ["Ga", "4d", 0.75, 0.75, 0.75]], "relaxed_in": "r²SCAN", "starting_structure": "a calculated one from the Open Quantum Materials Database"}, "ground_state": {"method": "r²SCAN", "program": "our DFT code", "energy_above_hull_meV_per_atom": 97, "magnetic_order": "none"}, "notes_on_the_results": {"notes": ["Within 1.5 eV of the Fermi level the density of states, per eV and atom and averaged over about 0.1 eV, is highest (2.88) at −1.45 eV. It stays above half of that from −1.58 to −1.27 eV, which reaches beyond those 1.5 eV. Within 1.5 eV of the Fermi level it is lowest (0.27) at the upper end of that range."]}, "run_times": {"this_property": ["Our DFT code, r²SCAN single point with density of states (4 atoms, 11×11×11 k-mesh, 19×19×19 k-mesh for the density of states): 49 s on 4 vCPUs (Intel Xeon)."]}}